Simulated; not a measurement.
{"formula": "Bi2ScCrO6", "space_group": "P2_1/c", "property": "effective masses", "method": {"name": "r²SCAN+U without spin–orbit coupling or phonons, as the bare bands' conductivity masses, averaged over each edge's carriers at 300 K", "program": "The DFT code and BoltzTraP2 26.3.1", "known_error": "We have no test on magnets, whose masses depend strongly on the functional and the U."}, "notes": ["A carrier's mass is the harmonic mean over directions.", "The distance to the next band is the least at one k-point, among the states within 0.1 eV of the edge.", "Spin–orbit coupling on its heavy atoms can change the masses markedly.", "The moments are held in their order, which a real crystal may have lost at 300 K. Another order, even of nearly the same energy, can halve or double a heavy mass.", "These masses can depend strongly on the U, and with the same U two codes differed by a quarter in one of our tests. Real carriers in such a crystal may hop as small polarons, which are left out.", "Coordinates of k are in the reciprocal axes of the conventional cell.", "The remaining notes are on the crystal's structure and ground state.", "In our tests on oxides, the gap in r²SCAN with a U missed measured ones by 0.5 eV on average, and was about as often too wide as too narrow.", "With spin–orbit coupling a gap in r²SCAN+U is usually too narrow, so it needn't be nearer the real one than the gap without.", "r²SCAN+U can choose the wrong magnetic order, or give one to a crystal that really has none."], "structure": {"cell": {"a": 5.471, "b": 5.72, "c": 9.595, "beta": 124.7}, "sites": [["Bi", "4e", 0.2582, 0.0453, 0.7492], ["Sc", "2a", 0, 0, 0], ["Cr", "2d", 0.5, 0, 0.5], ["O", "4e", 0.1552, 0.0291, 0.2568], ["O", "4e", 0.2451, 0.6906, 0.0476], ["O", "4e", 0.364, 0.2029, 0.0489]], "relaxed_in": "r²SCAN+U (U = 1 eV on Cr)", "starting_structure": "a calculated one from the Alexandria database"}, "values": {"electron_mass_mₑ": 0.62, "electron_masses_by_direction_mₑ": {"along b": 0.51, "at 15° from the normal to the ab plane": 0.54, "at 15° from a": 1.0}, "electron_density_of_states_mass_mₑ": 0.63, "effective_density_of_conduction_states_at_300_K_per_cm3": 1.3e+19, "conduction_bottom_at": "Γ", "distance_to_the_next_conduction_band_of_its_spin_eV": 0.41, "hole_mass_mₑ": 1.8, "hole_masses_by_direction_mₑ": {"along b": 1.4, "at 17° from the normal to the ab plane": 1.9, "at 17° from a": 2.5}, "hole_density_of_states_mass_mₑ": 1.7, "effective_density_of_valence_states_at_300_K_per_cm3": 5.6e+19, "valence_top_at": "zone-boundary point k = (0, 0.5, 0)", "distance_to_the_next_valence_band_of_its_spin_eV": 0.15}, "ground_state": {"method": "r²SCAN+U", "program": "dft", "energy_above_hull_meV_per_atom": 34, "magnetic_order": "antiferromagnetic"}, "run_times": {"this_property": ["r²SCAN+U single point with band energies, 5 runs (20 atoms, 150 k-points, spin-polarised): from 30 s (bands at 110 k-points) to 56 s (bands at 320 k-points) on 16 vCPUs (AMD EPYC), summing to 3.8 min.", "BoltzTraP2, band interpolation and Boltzmann transport (20 atoms, 10 bands, 639 irreducible k-points): 9 s on 4 vCPUs (Intel Xeon).", "Together these used 62 vCPU-minutes."]}}